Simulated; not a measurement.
{"material": "amorphous Mg₄₄Al₃₄B₁₄Si₈ oxide", "nominal_atomic_percent": {"Al": 14.66, "B": 6.03, "Mg": 18.97, "O": 56.9, "Si": 3.45}, "how_its_cells_were_made": "The learned potential PET-MAD-S 1.6 cooled 6 melts of about 100 atoms (starting temperature 3300 to 3600 K) at 92 to 100 K/ps, with its pressure corrected to DFT's, to 45% of their starting temperature, and then to 300 K in a few ps. VASP, in r²SCAN+rVV10 without spin, then relaxed each glass's atoms and volume at 0 K. Springs kept the hot anions from pairing. So fast a quench leaves more disorder than a real glass has, and the composition may really crystallise or unmix.", "cell": "Number 6 of 6. One cell's values scatter about the glass's.", "atoms_in_the_cell": {"Al": 14, "B": 6, "Mg": 19, "O": 57, "Si": 4}, "structure": {"method": "A learned potential's quench, last relaxed in r²SCAN+rVV10 by our DFT code.", "cubic_cell_side_angstrom": 10.353, "positions_angstrom": {"Al": [[0.48, 5.5, 7.14], [3.46, 6.83, 3.46], [9.16, 3.17, 2.25], [5.88, 3.0, 7.37], [2.9, 5.86, 6.15], [8.14, 9.31, 3.87], [0.18, 4.13, 9.89], [2.83, 2.42, 0.65], [9.2, 6.01, 1.99], [2.2, 8.26, 7.26], [9.31, 4.2, 4.66], [3.55, 9.24, 4.6], [2.56, 9.54, 9.69], [8.37, 2.13, 8.67]], "B": [[8.24, 7.59, 5.94], [3.55, 2.19, 3.44], [9.92, 9.69, 1.58], [7.32, 7.69, 8.27], [5.65, 9.48, 2.59], [5.15, 3.63, 9.97]], "Mg": [[9.86, 7.98, 9.5], [1.86, 0.89, 5.72], [0.84, 1.63, 3.3], [7.75, 9.69, 0.47], [6.0, 1.62, 1.26], [1.61, 4.68, 3.05], [1.12, 7.55, 1.93], [6.25, 6.85, 3.59], [2.79, 3.27, 8.14], [0.27, 1.2, 0.04], [5.4, 8.04, 6.26], [6.66, 2.02, 4.06], [6.68, 4.46, 2.23], [0.67, 7.68, 4.66], [6.57, 6.48, 0.08], [8.22, 5.27, 7.67], [4.81, 5.91, 8.19], [6.99, 0.03, 8.07], [2.66, 9.92, 2.19]], "O": [[2.92, 8.45, 0.69], [2.62, 5.66, 4.43], [6.03, 4.36, 0.3], [9.49, 5.1, 6.12], [9.92, 2.59, 9.22], [8.58, 7.52, 7.31], [3.61, 7.16, 7.24], [6.74, 6.32, 8.39], [2.66, 0.93, 3.86], [5.52, 1.3, 7.73], [4.49, 4.98, 6.26], [2.98, 1.58, 7.16], [1.97, 4.63, 7.1], [6.44, 8.65, 7.7], [6.54, 8.81, 3.43], [7.47, 1.03, 9.71], [7.43, 2.56, 2.26], [5.45, 4.92, 3.74], [4.74, 7.1, 2.17], [4.89, 1.96, 3.0], [0.22, 3.46, 3.69], [8.74, 9.54, 2.26], [5.82, 3.0, 5.61], [6.04, 10.0, 1.39], [8.41, 2.77, 5.2], [10.09, 1.77, 1.75], [2.29, 0.72, 0.27], [2.15, 9.32, 5.86], [3.47, 3.14, 4.54], [10.01, 7.09, 0.8], [0.74, 9.61, 2.23], [4.6, 10.01, 5.92], [4.51, 6.55, 9.99], [3.71, 9.75, 8.4], [4.39, 9.67, 3.03], [4.53, 2.51, 0.15], [10.07, 5.38, 8.71], [4.78, 3.87, 8.6], [2.33, 8.23, 3.49], [7.08, 7.07, 5.48], [2.57, 6.1, 1.72], [8.44, 4.66, 3.23], [2.61, 2.78, 2.33], [4.43, 7.6, 4.72], [0.14, 6.37, 3.25], [7.4, 6.36, 1.83], [7.8, 0.43, 4.76], [9.8, 9.81, 0.19], [1.32, 8.7, 8.74], [1.21, 6.95, 6.46], [7.8, 8.11, 9.57], [0.04, 1.01, 5.18], [9.07, 8.3, 5.03], [8.55, 1.01, 7.23], [9.71, 4.42, 1.06], [7.44, 3.46, 8.0], [1.9, 3.49, 9.94]], "Si": [[4.76, 4.06, 4.93], [4.18, 0.47, 7.28], [3.71, 6.99, 0.92], [8.88, 1.3, 5.64]]}}, "density": {"method": "The volume that VASP's r²SCAN+rVV10 gave after the learned potential's quench.", "known_error": "It was 4% from the measured density (root mean square) in 45 oxide glasses and dense films.", "g_per_cm3": 2.89}, "thermal_conductivity": {"method": "Calculated by the harmonic theory of Allen and Feldman, in r²SCAN+rVV10 without spin, by our plane-wave PAW DFT code. That relaxed the cell's atoms again at its volume, to 0.003 eV/Å, and found its force constants by perturbation theory, at 500 eV and Γ. They were interpolated to 4×4×4 wavevectors, with the long-ranged forces of the Born charges. A mode's diffusivity sums its couplings to the others by the heat flux, and we gave that sum's delta function a Gaussian's standard deviation of 1.4 meV, which is four spacings of the lower half of the modes. The modes have Bose–Einstein statistics, and the structure is frozen at every temperature. Anharmonicity, the long free paths of sound waves, any electrons' heat and a film's interfaces are left out.", "known_error": "It usually reads low, and it failed its check on films. For about 55 bulk oxide glasses at room temperature, it gave a median 0.8 of the measured value, and 0.65 to 1.1 for eight in ten. About a quarter of those were measured as diffusivities, which we multiplied by our own heat capacities. For 19 oxide and nitride films the median was 0.8 too, but that range was 0.5 to 1.6, and it predicted the changes between one laboratory's films no better than assuming none. In–Zn and In–Ga–Zn oxides read 0.45 to 0.75, and no oxide of Hf or Zr could be checked. Other temperatures are nearly unchecked, and the cold values can be much lower still, as Si₃N₄'s was at 100 K.", "at_300_k_w_per_m_k": 1.27, "along_x_y_and_z_at_300_k_w_per_m_k": [1.27, 1.14, 1.39], "by_temperature_w_per_m_k": {"100 K": 0.549, "150 K": 0.831, "200 K": 1.03, "250 K": 1.17, "300 K": 1.27, "400 K": 1.39, "500 K": 1.46, "600 K": 1.5}}, "dielectric_response": {"method": "Perturbation theory in r²SCAN+rVV10 by our DFT code, on a shifted 2×2×2 mesh, with the ions' part from the harmonic modes at Γ. One soft mode can dominate that part in a cell.", "known_error": "These weren't themselves checked against measurements. In 356 oxide cells both constants were a median 2% above those of a method in VASP, whose static constant erred by about 25% against measured oxides. That one was 1.6 to 1.8 times too high for five of nine films with much La or Zr, and only 0.4 to 0.6 of the four highest measured constants, those of Nb₂O₅, SrTa₂O₆, LaLuO₃ and a bismuth borate.", "electronic_dielectric_constant": 2.68, "static_dielectric_constant": 9.1, "mean_born_charges_e": {"Al": 2.64, "B": 2.22, "Mg": 2.01, "O": -1.77, "Si": 3.04}}, "run_times": ["r²SCAN+rVV10 relaxation, perturbation theory with a field and Allen–Feldman sums in our DFT code (100 atoms): 446 s on 16 vCPUs (AMD EPYC)."]}